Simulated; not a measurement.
{"formula": "YNiAs", "space_group": "P-6m2", "property": "electric field gradients and quadrupole couplings", "method": {"name": "r²SCAN", "program": "our DFT code", "known_error": "In our tests on 74 crystals, 83 quadrupole couplings of various elements lay typically 10% from the measured ones, and within 25% four times in five, though small ones can be far off."}, "notes": ["The gradients are for atoms at rest. Vzz is the tensor's principal value of largest size. A coupling is the size of eQVzz/h, for the isotope's tabulated quadrupole moment Q (Stone, IAEA, INDC(NDS)-0833, 2021).", "The gradient at Ni is less sure than the known error says. In our repeats of gradients over 0.3 × 10²¹ V/m² that passed our other checks, our DFT code's and VASP's sizes differed by over a quarter at 17 of 48 sites of Ni and 12 of 44 of Ir, against 4% of all others."], "caution": "Some of these results are doubtful; see the notes after them.", "structure": {"cell": {"a": 4.008, "c": 3.933}, "sites": [["Y", "1a", 0, 0, 0], ["Ni", "1d", "1/3", "2/3", 0.5], ["As", "1f", "2/3", "1/3", 0.5]], "relaxed_in": "r²SCAN", "starting_structure": "a calculated one from the Materials Project"}, "values": {"sites": {"Y": {"Vzz_1e21_V_per_m2": 0.42, "asymmetry": 0.0}, "Ni": {"Vzz_1e21_V_per_m2": 3.94, "asymmetry": 0.0, "isotope": "61Ni", "quadrupole_coupling_size_MHz": 15.4, "highest_NQR_line_MHz": 7.71}, "As": {"Vzz_1e21_V_per_m2": -2.04, "asymmetry": 0.0, "Vzz_axis": "along c", "isotope": "75As", "quadrupole_coupling_size_MHz": 15.3, "highest_NQR_line_MHz": 7.66}}}, "ground_state": {"method": "r²SCAN", "program": "our DFT code", "energy_above_hull_meV_per_atom": 44, "magnetic_order": "none"}, "notes_on_the_results": {"notes": ["By Löwdin's projections, As's p orbital along the axis of Vzz holds 1.40 electrons, and the two across it 1.32 each on average. These counts move charge from anions to cations, so they compare only between sites with like neighbours, and to about 0.03 electron. In our tests an imbalance of under 0.2 electron followed the gradient poorly.", "At Y and Ni, a coarser mesh of k-points may change the gradient by up to a quarter, or by 0.04 × 10²¹ V/m² where it is small.", "The remaining notes are on the crystal's structure and ground state.", "Another structure of this formula, one built by analogy with a form of DyNiAs, in space group P6_3/mmc, lies 5 meV per atom below the crystal."]}, "run_times": {"this_property": ["Our DFT code, r²SCAN single point with electric field gradients (3 atoms, 28×28×28 k-mesh): 25 s on 16 vCPUs (Intel Xeon).", "Our DFT code, r²SCAN single point with electric field gradients (3 atoms, 8,400 k-points): 28 s on 4 vCPUs (AMD EPYC).", "Our DFT code, r²SCAN single point (3 atoms, 17×17×17 k-mesh): 25 s on 4 vCPUs (Intel Xeon).", "Together these used 10 vCPU-minutes."]}}